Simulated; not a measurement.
{"material": "amorphous SiO₂/largely crystalline HfO₂ with an oxide layer of 50% La and 50% Li", "family": "dipole layers between amorphous silica and largely crystalline hafnia", "design": {"dopant": "La", "codopant": "Li", "share": 50}, "added_cations_1e14_per_cm2": {"La": 3.63, "Li": 3.63}, "method": "Learned potentials made this structure. NEP89 quenched the two films, and PET-MAD relaxed them, and then, with every mass set to 25 u, melted the middle of the stack at 5000 K, held it at 3200 K for 4.5 ps, cooled it to 1400 K in 9 ps and then to 100 K, and relaxed it. r²SCAN at 500 eV (PAW, Γ point, dipole correction) then relaxed it for up to 12 steps, towards 0.12 eV/Å. Atoms tagged 0 stayed where the potentials put them, and those tagged 2 moved as one body. The undoped stacks' and crystalline oxides' values were calculated beforehand in the DFT code, with the same PAW files. A threshold shift is the vacuum step of a blank, which is the same stack with a layer of HfO₂, less this stack's.", "check_against_measurements": "This method missed its check: for six elements, differences between mean shifts were 0.32 V off, where 0.25 was allowed and predicting no change gives 0.44. That supports a large change's direction, and not its size. The other quantities are unchecked. No measured shift was compared for Li.", "limits": "There is no silicon channel, gate metal or fixed charge, and the layer was put at the interface by hand. The potentials have no explicit long-range electrostatics. PET-MAD's energies favour large dipoles more than r²SCAN's do, so it probably exaggerates differences between layers. The slab's free faces can set its gap. The melt's height is fixed by an assumed volume for each oxide, which the added thickness mostly repeats.", "note": "This is one small glass. Its step scatters from glass to glass by 0.6 to 1.2 V, depending on the layer, so only the mean of many is a prediction. A state's shares are as the DFT code divides it among the atoms, and another division would give other shares.", "zero_of_the_shifts": "The blank only adds HfO₂ to HfO₂, which should shift nothing, yet its vacuum step lies 0.26 ± 0.05 V from that of the stack with no layer, for an unknown cause. So the zero of these shifts is unsure by about that much, and those from the blank were mostly more negative than the measured ones.", "threshold_shift_of_all_cells_V": {"mean": -0.989, "standard_error": 0.079, "cells": 128, "mean_from_the_stack_with_no_layer": -0.724}, "r2SCAN": {"vacuum_step_hafnia_less_silica_eV": 0.313, "slab_gap_eV": 3.993, "highest_filled_state_shares": {"O": 0.95, "Si": 0.0, "Hf": 0.05, "Li": 0.0, "La": 0.0}, "lowest_empty_state_shares": {"O": 0.68, "Si": 0.25, "Hf": 0.02, "Li": 0.03, "La": 0.03}, "threshold_shift_V": -2.167, "largest_force_left_eV_per_angstrom": 0.066, "dopants": {"La": {"effective_coordination_number": 5.01, "oxygen_bond_angstrom": 2.399, "share_of_its_oxygens_on_Si": 0.45, "share_of_its_oxygens_on_Hf": 0.7}, "Li": {"effective_coordination_number": 2.98, "oxygen_bond_angstrom": 1.947, "share_of_its_oxygens_on_Si": 0.6, "share_of_its_oxygens_on_Hf": 0.47}}, "Si_O_Si_bridges": 42, "oxygens_on_one_Si": 12, "O_O_bonds": 0}, "structure_from_the_learned_potentials": {"cell_angstrom": [10.5, 10.5, 29.0], "elements": "O O O O O O O O O O Si O O Si O Si O Si Si Si O O Si O Si Si O O O O O O O O O Si Si Si Si O O O O Si Si Si Si O O O O O O Si O Si Si Si O Si Si O O O Si O O O O O O O Hf O O Hf O O O Hf Hf O Hf O Hf Hf Hf Hf O Hf O O Hf O O O Hf Hf Hf O O O O O O O O O O O O Hf Hf O Hf Hf O O O Hf O O Hf O O O O O Hf O O O O O O Hf O O Hf O O O O Hf O Li Li O Li La O La O O O La La O Li O", "tags": "0000001010011001100101110011100000010111111100110101001010111010101111111112112222111122112121221122222111122212112212111111212121221221221122221111111111111111", "positions_angstrom": [[5.554, 1.892, 6.441], [6.562, 4.452, 5.932], [10.26, 9.547, 7.878], [0.335, 1.472, 8.997], [4.855, 10.169, 7.805], [3.696, 0.195, 5.464], [9.452, 5.529, 12.006], [0.95, 10.071, 5.551], [9.65, 9.08, 12.398], [6.982, 8.707, 7.906], [5.445, 3.518, 6.735], [2.766, 2.608, 12.726], [4.404, 0.87, 11.521], [2.313, 3.588, 6.368], [0.058, 5.784, 8.143], [3.376, 7.534, 9.715], [9.444, 10.481, 14.646], [0.138, 5.9, 6.529], [1.889, 1.726, 8.6], [6.373, 7.551, 15.221], [4.656, 7.613, 8.71], [1.953, 7.386, 8.972], [0.559, 5.755, 11.94], [8.059, 4.028, 10.088], [2.177, 0.62, 5.924], [10.296, 10.442, 9.206], [4.871, 5.567, 12.608], [1.262, 4.813, 12.999], [9.163, 2.841, 12.089], [8.821, 9.131, 5.847], [3.919, 3.954, 6.277], [5.776, 3.847, 8.325], [0.394, 7.495, 6.179], [2.238, 0.575, 7.533], [6.264, 9.827, 5.665], [4.58, 9.746, 11.341], [7.304, 8.705, 6.292], [3.536, 2.232, 11.308], [0.639, 6.528, 9.392], [1.048, 7.352, 12.083], [8.86, 0.189, 9.851], [6.038, 5.535, 10.228], [3.379, 8.929, 10.554], [4.692, 5.166, 11.057], [7.601, 5.665, 6.375], [6.919, 4.729, 9.129], [2.015, 3.646, 13.823], [4.735, 9.068, 12.754], [7.612, 5.646, 7.997], [3.542, 6.171, 10.559], [9.173, 5.46, 5.928], [1.39, 10.13, 13.384], [2.057, 3.175, 7.916], [10.387, 9.056, 6.335], [0.756, 9.709, 10.352], [5.102, 0.3, 6.321], [6.258, 5.556, 13.443], [5.566, 8.991, 8.671], [0.989, 5.339, 10.437], [10.459, 9.515, 13.838], [8.502, 4.235, 11.697], [7.103, 7.134, 5.838], [5.491, 5.841, 17.784], [1.957, 2.213, 5.502], [0.137, 8.506, 11.25], [1.336, 4.87, 6.018], [5.841, 9.507, 10.229], [0.297, 8.276, 14.82], [4.369, 3.581, 10.937], [10.02, 7.511, 10.085], [2.65, 1.825, 10.017], [2.914, 4.506, 14.86], [4.024, 5.364, 16.282], [0.516, 9.776, 17.531], [8.432, 7.217, 19.963], [1.329, 7.145, 22.003], [6.666, 9.143, 15.412], [4.677, 6.984, 19.942], [8.328, 5.78, 23.479], [10.079, 4.48, 23.108], [4.831, 1.896, 22.006], [4.831, 5.777, 23.475], [8.744, 3.081, 18.446], [8.382, 1.638, 19.862], [10.231, 0.282, 19.286], [6.926, 4.675, 16.732], [6.577, 9.729, 23.105], [6.581, 4.484, 23.106], [6.756, 3.226, 18.314], [4.762, 2.845, 18.406], [6.577, 8.256, 21.713], [9.908, 1.634, 17.699], [1.328, 1.894, 22.008], [5.083, 3.596, 16.541], [1.327, 8.585, 23.528], [8.327, 0.527, 23.483], [5.65, 0.371, 15.607], [9.945, 6.01, 19.277], [10.077, 9.731, 23.106], [3.08, 3.006, 21.722], [10.079, 3.006, 21.72], [8.326, 8.586, 23.525], [4.832, 3.336, 23.533], [1.319, 1.634, 19.775], [1.304, 9.511, 19.882], [1.438, 6.696, 19.81], [3.018, 4.303, 17.818], [4.825, 0.527, 23.478], [10.079, 8.256, 21.716], [3.079, 8.257, 21.716], [6.086, 0.709, 17.527], [8.328, 7.144, 22.001], [3.31, 5.627, 19.4], [10.388, 7.171, 17.754], [4.828, 7.145, 22.002], [3.08, 4.48, 23.108], [3.196, 1.61, 17.833], [1.329, 5.776, 23.476], [10.459, 4.151, 18.744], [6.738, 10.482, 19.258], [8.096, 5.285, 18.475], [4.755, 7.309, 15.503], [1.622, 8.264, 18.302], [6.716, 1.567, 14.574], [8.33, 3.337, 23.533], [8.55, 9.812, 18.732], [10.076, 5.728, 21.521], [3.349, 9.339, 18.247], [8.329, 1.894, 22.008], [4.502, 4.113, 19.868], [1.328, 3.334, 23.536], [3.071, 0.478, 21.522], [8.569, 3.581, 16.348], [3.079, 5.729, 21.522], [10.074, 0.478, 21.523], [2.957, 0.371, 19.424], [4.828, 8.585, 23.529], [6.576, 0.479, 21.522], [6.597, 6.684, 19.305], [4.868, 1.237, 19.836], [1.326, 0.526, 23.48], [6.58, 5.728, 21.518], [6.581, 3.007, 21.719], [3.077, 9.732, 23.106], [1.082, 2.648, 14.687], [9.159, 1.984, 10.348], [4.576, 8.067, 17.802], [6.777, 7.078, 13.682], [7.762, 9.699, 10.835], [9.113, 8.777, 16.554], [7.422, 6.808, 16.236], [2.992, 8.606, 14.202], [6.266, 8.595, 18.762], [5.946, 5.014, 14.914], [3.779, 0.057, 15.038], [8.849, 2.187, 14.418], [1.368, 2.774, 17.183], [7.243, 4.514, 12.688], [2.336, 1.059, 14.083], [2.967, 6.783, 17.526]]}, "structure_after_r2SCAN": {"cell_angstrom": [10.5, 10.5, 29.0], "elements": "O O O O O O O O O O Si O O Si O Si O Si Si Si O O Si O Si Si O O O O O O O O O Si Si Si Si O O O O Si Si Si Si O O O O O O Si O Si Si Si O Si Si O O O Si O O O O O O O Hf O O Hf O O O Hf Hf O Hf O Hf Hf Hf Hf O Hf O O Hf O O O Hf Hf Hf O O O O O O O O O O O O Hf Hf O Hf Hf O O O Hf O O Hf O O O O O Hf O O O O O O Hf O O Hf O O O O Hf O Li Li O Li La O La O O O La La O Li O", "tags": "0000001010011001100101110011100000010111111100110101001010111010101111111112112222111122112121221122222111122212112212111111212121221221221122221111111111111111", "positions_angstrom": [[5.554, 1.892, 6.441], [6.562, 4.452, 5.932], [10.26, 9.547, 7.878], [0.335, 1.472, 8.997], [4.855, 10.169, 7.805], [3.696, 0.195, 5.464], [9.524, 5.442, 12.007], [0.95, 10.071, 5.551], [9.78, 8.988, 12.431], [6.982, 8.707, 7.906], [5.445, 3.518, 6.735], [2.837, 2.527, 12.676], [4.466, 0.834, 11.485], [2.313, 3.588, 6.368], [0.058, 5.784, 8.143], [3.397, 7.518, 9.736], [9.669, 10.248, 14.73], [0.138, 5.9, 6.529], [1.889, 1.726, 8.6], [6.508, 7.303, 15.267], [4.656, 7.613, 8.71], [1.987, 7.326, 8.979], [0.634, 5.666, 11.937], [8.083, 4.012, 10.048], [2.177, 0.62, 5.924], [10.296, 10.442, 9.206], [4.91, 5.416, 12.637], [1.349, 4.724, 12.994], [9.244, 2.759, 12.003], [8.821, 9.131, 5.847], [3.919, 3.954, 6.277], [5.776, 3.847, 8.325], [0.394, 7.495, 6.179], [2.238, 0.575, 7.533], [6.264, 9.827, 5.665], [4.609, 9.707, 11.332], [7.304, 8.705, 6.292], [3.591, 2.188, 11.261], [0.673, 6.473, 9.406], [1.14, 7.262, 12.017], [8.857, 0.172, 9.844], [6.048, 5.531, 10.23], [3.389, 8.938, 10.526], [4.714, 5.127, 11.067], [7.601, 5.665, 6.375], [6.919, 4.729, 9.129], [2.09, 3.522, 13.8], [4.802, 8.97, 12.704], [7.612, 5.646, 7.997], [3.583, 6.182, 10.622], [9.173, 5.46, 5.928], [1.562, 9.974, 13.362], [2.057, 3.175, 7.916], [10.387, 9.056, 6.335], [0.761, 9.685, 10.33], [5.102, 0.3, 6.321], [6.312, 5.359, 13.451], [5.566, 8.991, 8.671], [1.028, 5.255, 10.416], [10.66, 9.327, 13.851], [8.571, 4.158, 11.658], [7.103, 7.134, 5.838], [5.692, 5.478, 17.743], [1.957, 2.213, 5.502], [0.219, 8.445, 11.236], [1.336, 4.87, 6.018], [5.868, 9.484, 10.215], [0.552, 8.044, 14.755], [4.38, 3.552, 10.853], [10.057, 7.464, 10.087], [2.68, 1.771, 9.992], [3.041, 4.3, 14.835], [4.2, 5.021, 16.288], [0.73, 9.377, 17.536], [8.627, 6.782, 19.953], [1.519, 6.669, 21.992], [6.806, 8.892, 15.45], [4.866, 6.536, 19.926], [8.518, 5.304, 23.468], [10.269, 4.004, 23.097], [5.021, 1.42, 21.995], [5.021, 5.301, 23.464], [8.924, 2.669, 18.402], [8.564, 1.215, 19.834], [10.424, -0.142, 19.279], [7.108, 4.315, 16.694], [6.767, 9.253, 23.094], [6.771, 4.008, 23.095], [6.949, 2.865, 18.258], [4.969, 2.43, 18.365], [6.767, 7.78, 21.702], [10.089, 1.228, 17.677], [1.518, 1.418, 21.997], [5.27, 3.214, 16.494], [1.517, 8.109, 23.518], [8.517, 0.051, 23.472], [5.839, 0.152, 15.619], [10.135, 5.593, 19.25], [10.267, 9.255, 23.095], [3.27, 2.53, 21.711], [10.269, 2.53, 21.709], [8.516, 8.11, 23.514], [5.022, 2.86, 23.522], [1.506, 1.203, 19.745], [1.489, 9.077, 19.89], [1.615, 6.259, 19.805], [3.218, 3.886, 17.791], [5.015, 0.051, 23.467], [10.269, 7.78, 21.705], [3.269, 7.781, 21.705], [6.279, 0.391, 17.55], [8.518, 6.668, 21.99], [3.496, 5.179, 19.408], [10.586, 6.761, 17.728], [5.018, 6.669, 21.991], [3.27, 4.004, 23.097], [3.394, 1.193, 17.82], [1.519, 5.3, 23.466], [10.64, 3.73, 18.711], [6.93, 10.089, 19.263], [8.288, 4.897, 18.423], [4.898, 7.042, 15.553], [1.811, 7.842, 18.325], [6.936, 1.273, 14.545], [8.52, 2.861, 23.522], [8.74, 9.412, 18.688], [10.266, 5.252, 21.51], [3.532, 8.925, 18.236], [8.519, 1.418, 21.997], [4.72, 3.686, 19.84], [1.518, 2.858, 23.525], [3.261, 0.002, 21.511], [8.755, 3.221, 16.29], [3.269, 5.253, 21.511], [10.264, 0.002, 21.512], [3.154, -0.047, 19.411], [5.018, 8.109, 23.518], [6.766, 0.003, 21.511], [6.788, 6.28, 19.292], [5.058, 0.815, 19.83], [1.516, 0.05, 23.469], [6.77, 5.252, 21.508], [6.771, 2.531, 21.708], [3.267, 9.256, 23.096], [1.171, 2.483, 14.626], [9.149, 1.978, 10.27], [4.764, 7.647, 17.853], [6.849, 6.867, 13.702], [7.762, 9.663, 10.832], [9.327, 8.415, 16.545], [7.582, 6.512, 16.214], [3.154, 8.434, 14.276], [6.448, 8.208, 18.785], [6.06, 4.738, 14.901], [3.961, -0.103, 15.035], [9.058, 1.935, 14.336], [1.556, 2.358, 17.178], [7.284, 4.386, 12.606], [2.541, 0.906, 14.005], [3.154, 6.369, 17.561]]}, "run_times": ["melt and quench of 2 cells with the learned potential PET-MAD, 64 runs (160 atoms): 3,018 to 5,734 s each on 4 vCPUs (AMD EPYC, Intel Xeon).", "r²SCAN relaxation, 128 runs (160 atoms): 147 to 932 s each on 16 vCPUs (AMD EPYC, Intel Xeon).", "HSE06 single point, 4 runs (160 atoms): 391 to 880 s each on 16 vCPUs (AMD EPYC, Intel Xeon)."]}